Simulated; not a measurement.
{"formula": "Pd2Pt2Sn", "space_group": "C2/m", "property": "band gap", "method": {"name": "HSE06, without phonons or spin–orbit coupling", "program": "dft", "known_error": "In our tests HSE06 closed several narrow gaps, of up to 0.3 eV, and an optical one of 0.75 eV. A zero can also be false where the real crystal has a lower symmetry."}, "values": {"band_gap_eV": 0.0, "band_gap_with_spin_orbit_eV": null}, "structure": {"cell": {"a": 8.819, "b": 4.073, "c": 6.206, "beta": 134.34}, "sites": [["Pd", "4i", 0.1956, 0, 0.7965], ["Pt", "4i", 0.4009, 0, 0.6005], ["Sn", "2a", 0, 0, 0]], "relaxed_in": "r²SCAN", "starting_structure": "a calculated one from the Alexandria database"}, "ground_state": {"method": "r²SCAN", "program": "dft", "energy_above_hull_meV_per_atom": 47, "band_gap_eV": 0.0, "band_gap_with_spin_orbit_eV": 0.0, "magnetic_order": "none"}, "notes_on_the_results": {"notes": ["HSE06 with spin–orbit coupling wasn't run, since so plain a metal would have no gap with it either."]}, "run_times": {"this_property": ["HSE06 single point with band energies (5 atoms, 240 k-points, bands at 10 k-points): 18 s on 16 vCPUs (AMD EPYC)."]}}